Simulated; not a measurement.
{"formula": "Ca5P8", "space_group": "C2/m", "property": "infrared spectrum", "method": {"name": "r²SCAN, from the harmonic vibrations at Γ and the Born charges", "program": "dft", "known_error": "In our tests of r²SCAN on 200 measured infrared and Raman lines of 41 crystals, half of the frequencies were within 1.6% and nine in ten within 7%, soft ones worst, but no intensity was compared with a measurement."}, "notes": ["By symmetry, the optical modes are 9Ag + 9Bg, seen in Raman spectra alone; and 7Au + 11Bu, seen in infrared spectra alone.", "The lines are at their harmonic, transverse frequencies. Stability away from Γ wasn't calculated. Only some are described one by one, mostly the strongest. Intensities are areas, averaged over directions and for a mole of the formula as it's written. A relative one has the largest as 100. Brackets give the direction of the field that is absorbed. Only the main shares of the kinetic energy are given. A line with no motion named may still stretch bonds.", "The remaining notes are on the crystal's structure and ground state.", "The gap in r²SCAN is typically 20 to 30% too narrow, by our tests."], "caution": "Some of these results are doubtful; see the notes after them.", "values": {"infrared_active_lines": 18, "strongest_line_cm-1": 467, "its_intensity_km_per_mol": 1218, "total_intensity_km_per_mol": 7072, "highest_polar_longitudinal_frequency_cm-1": 497, "lines": [{"frequency_cm-1": 90, "symmetry": "Bu (⊥ b)", "relative_intensity": 21, "raman_active": false, "kinetic_energy": "Ca 93%"}, {"frequency_cm-1": 185, "symmetry": "Au (∥ b)", "relative_intensity": 29, "raman_active": false, "kinetic_energy": "P 69%, Ca 31%"}, {"frequency_cm-1": 221, "symmetry": "Au (∥ b)", "relative_intensity": 27, "raman_active": false, "kinetic_energy": "P 65%, Ca 35%", "motion": "bends P₈ groups"}, {"frequency_cm-1": 227, "symmetry": "Bu (⊥ b)", "relative_intensity": 47, "raman_active": false, "kinetic_energy": "P 61%, Ca 39%"}, {"frequency_cm-1": 256, "symmetry": "Bu (⊥ b)", "relative_intensity": 47, "raman_active": false, "kinetic_energy": "Ca 64%, P 36%"}, {"frequency_cm-1": 268, "symmetry": "Au (∥ b)", "relative_intensity": 38, "raman_active": false, "kinetic_energy": "P 77%, Ca 23%", "motion": "bends P₈ groups"}, {"frequency_cm-1": 277, "symmetry": "Bu (⊥ b)", "relative_intensity": 48, "raman_active": false, "kinetic_energy": "P 72%, Ca 28%", "motion": "bends P₈ groups"}, {"frequency_cm-1": 298, "symmetry": "Bu (⊥ b)", "relative_intensity": 47, "raman_active": false, "kinetic_energy": "P 76%, Ca 24%", "motion": "bends P₈ groups"}, {"frequency_cm-1": 458, "symmetry": "Au (∥ b)", "relative_intensity": 96, "raman_active": false, "kinetic_energy": "P 99%", "motion": "stretches P–P antisymmetrically"}, {"frequency_cm-1": 467, "symmetry": "Bu (⊥ b)", "relative_intensity": 100, "raman_active": false, "kinetic_energy": "P 100%", "motion": "stretches P–P antisymmetrically"}], "all_absorbing_lines_cm-1": [90, 143, 149, 161, 172, 180, 185, 191, 221, 227, 256, 257, 268, 277, 298, 370, 458, 467], "their_relative_intensities": [21, 8, 1, 10, 8, 15, 29, 18, 27, 47, 47, 4, 38, 48, 47, 16, 96, 100]}, "structure": {"cell": {"a": 6.911, "b": 11.9, "c": 7.487, "beta": 108.19}, "sites": [["Ca", "2a", 0, 0, 0], ["Ca", "4g", 0, 0.3251, 0], ["Ca", "4h", 0, 0.1654, 0.5], ["P", "4i", 0.2784, 0, 0.7422], ["P", "4i", 0.4474, 0, 0.3367], ["P", "8j", 0.2315, 0.3476, 0.7401]], "relaxed_in": "r²SCAN", "starting_structure": "a calculated one from the Materials Project"}, "ground_state": {"method": "r²SCAN", "program": "dft", "energy_above_hull_meV_per_atom": 0, "magnetic_order": "none"}, "notes_on_the_results": {"notes": ["The second strongest line, at 458 cm⁻¹, is 96% as strong as the strongest, so a small error could make them change places.", "The Born charges, as means over directions and each element's atoms, are 2.37 for Ca and −1.48 for P."]}, "run_times": {"this_property": ["r²SCAN DFPT Γ-point phonons, permittivity and Born charges with their ground state (13 atoms, 84 k-points, 128-point k-mesh for the field's response in a reduced basis): 5.2 min on 16 vCPUs (AMD EPYC)."]}}